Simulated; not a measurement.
{"formula": "Sr8As5H", "space_group": "I-4", "property": "Bader charges", "method": {"name": "r²SCAN+rVV10, with Bader's analysis of the density", "program": "our DFT code", "known_error": "In our tests on over 100 crystals, our DFT code's and VASP's mean charges of an element differed by 0.01 e in the median, and by about 0.3 e at most, in perchlorates, where our DFT code's match a calculation with all the electrons."}, "notes": ["A Bader charge is not an oxidation state: in a salt it's usually smaller, and in an alloy it also counts how the atoms share the space.", "Our own script averages the atoms' charges, and gives any maximum of the density on a bond between two like atoms of a non-metal or metalloid to those atoms.", "The remaining notes are on the crystal's structure and ground state.", "The gap in r²SCAN+rVV10 is typically 20 to 30% too narrow, by our tests."], "values": {"mean_charges_e": {"Sr": 1.38, "As": -2.04, "H": -0.82}, "mean_basin_volumes_Å3": {"Sr": 21.3, "As": 43.8, "H": 23.4}}, "structure": {"cell": {"a": 9.35, "c": 9.44}, "sites": [["Sr", "8g", 0.0671, 0.1798, 0.3036], ["Sr", "8g", 0.073, 0.3122, 0.9295], ["As", "2a", 0, 0, 0], ["As", "8g", 0.1313, 0.2494, 0.6178], ["H", "2c", 0, 0.5, 0.25]], "relaxed_in": "r²SCAN+rVV10", "starting_structure": "a calculated one from the Alexandria database"}, "ground_state": {"method": "r²SCAN+rVV10", "program": "our DFT code", "energy_above_hull_meV_per_atom": 44, "magnetic_order": "none"}, "run_times": {"this_property": ["Our DFT code, r²SCAN+rVV10 single point with Bader charges (14 atoms, 96 k-points): 22 s on 4 vCPUs (AMD EPYC)."]}}